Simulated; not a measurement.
{"formula": "Sr2PdAl6", "space_group": "P-3m1", "property": "orbital make-up of the electronic states", "method": {"name": "r²SCAN, with Löwdin's projections of the states", "program": "our DFT code", "known_error": "In our tests on 61 crystals, our DFT code and VASP agreed within 0.05 eV on a centre and 1 point on a share nine times in ten, but another choice of orbitals often changes a share by 10 to 60% of itself, and typically moves a centre by 0.1 eV, or by 0.3 for an early metal's d and 0.7 for a metal's p."}, "notes": ["Our DFT code projects the states on free atoms' orbitals, made orthogonal by Löwdin's method, and our own script averages over energy, so counts and shares are approximate.", "A shell's centre is the mean energy of the middle 80% of its filled states, over all its element's atoms, and its marks are the means around their 10% and 90% points. Its count includes its share of the bonds, so a formally empty shell has one too.", "Energies are from the Fermi level, and states are counted down to −12 eV, or −17 for Al 3p. A shell may have gaps between its marks, so its centre is a mean and needn't be a level. Weight in a distant band can pull a mark far out, and the centre too.", "Densities of states are of both spins, and are converged to about 5%, except beside narrow peaks and in dips. Those at the Fermi level are averaged over about 0.1 eV, so beside a steep edge they take in its tail.", "The rest of the states lies in shells that aren't named, such as most elements' outer s, or in no orbital, as between the atoms. Most metals' empty p shells aren't projected on, so their neighbours' counts and shares take in part of that weight.", "The empty d shell of Sr is projected on for the shares, and not for the counts.", "The d shell of Sr is wide enough to take in part of the neighbours' states, so its weight at the Fermi level can be too high."], "values": {"filled_shells": {"Pd 4d": {"electrons_per_atom": 9.4, "centre_eV": -3.5, "lower_mark_eV": -4.6, "upper_mark_eV": -2.4}, "Al 3p": {"electrons_per_atom": 2.3, "centre_eV": -2.87, "lower_mark_eV": -6.7, "upper_mark_eV": -0.6}}, "states_at_the_fermi_level_per_eV_per_atom": 0.42, "mean_states_per_eV_per_atom_in_ranges_from_the_fermi_level": {"−1.5 to 0 eV": 0.44, "−0.3 to 0 eV": 0.41, "0 to 0.3 eV": 0.47, "0 to 1.5 eV": 0.37}, "shares_at_the_fermi_level_percent": {"Al 3p": 49, "Sr 4d": 25, "Pd 4d": 7, "the rest": 18}, "states_at_the_fermi_level_per_eV_per_atom_of_its_element": {"Sr 4d": 0.48, "Pd 4d": 0.28, "Al 3p": 0.31}}, "structure": {"cell": {"a": 5.916, "c": 6.295}, "sites": [["Sr", "2d", "1/3", "2/3", 0.1262], ["Pd", "1a", 0, 0, 0], ["Al", "6i", 0.1646, 0.8354, 0.667]], "relaxed_in": "r²SCAN", "starting_structure": "a calculated one from the Alexandria database"}, "ground_state": {"method": "r²SCAN", "program": "our DFT code", "energy_above_hull_meV_per_atom": 108, "magnetic_order": "none"}, "notes_on_the_results": {"notes": ["Within 1.5 eV of the Fermi level the density of states, per eV and atom and averaged over about 0.1 eV, is highest (0.54) at +0.65 eV. Within 1.5 eV of the Fermi level it is lowest (0.23) at +1.40 eV."]}, "run_times": {"this_property": ["Our DFT code, r²SCAN single point with density of states, 2 runs (9 atoms, 294 k-points, 1,859-point k-mesh for the density of states): 7 to 9 s each on 16 vCPUs.", "Of these, the runs added for the analysis of the shells (methods run: r²SCAN) used 1.9 vCPU-minutes.", "Of these, the runs added for the analysis of the Fermi level (methods run: r²SCAN) used 2.4 vCPU-minutes.", "A calculation may also rest on runs that weren't added for it."]}}